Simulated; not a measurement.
{"formula": "Fr3La(AsO4)2", "space_group": "P-3m1", "property": "electric field gradients and quadrupole couplings", "method": {"name": "r²SCAN", "program": "dft", "known_error": "In our tests on 74 crystals, 83 quadrupole couplings of various elements lay typically 10% from the measured ones, and within 25% four times in five, though small ones can be far off."}, "notes": ["The gradients are for atoms at rest. Vzz is the tensor's principal value of largest size. A coupling is the size of eQVzz/h, for the isotope's tabulated quadrupole moment Q (Stone, IAEA, INDC(NDS)-0833, 2021). A site's number counts its element's sites in the structure's order.", "We haven't compared a gradient at Fr1 and Fr2 with measurement, so the known error doesn't cover it.", "The values leave out spin–orbit coupling.", "The remaining notes are on the crystal's structure and ground state.", "Nearly all the compounds of Fr from which the hull is built are copies of like elements' compounds, so a missing competing phase is likelier than usual.", "The gap in r²SCAN is typically 20 to 30% too narrow, by our tests."], "structure": {"cell": {"a": 6.202, "c": 8.795}, "sites": [["Fr", "1a", 0, 0, 0], ["Fr", "2d", "1/3", "2/3", 0.2456], ["La", "1b", 0, 0, 0.5], ["As", "2d", "1/3", "2/3", 0.7213], ["O", "2d", "1/3", "2/3", 0.9108], ["O", "6i", 0.1842, 0.8158, 0.6549]], "relaxed_in": "r²SCAN", "starting_structure": "a guess, made by putting other elements into another crystal's structure, with its cell estimated from like compounds, by learned potentials and a fit to DFT's volumes"}, "values": {"sites": {"Fr1": {"Vzz_1e21_V_per_m2": 1.74, "asymmetry": 0.0}, "Fr2": {"Vzz_1e21_V_per_m2": 0.131, "asymmetry": 0.0}, "La": {"Vzz_1e21_V_per_m2": 7.2, "asymmetry": 0.0, "isotope": "139La", "quadrupole_coupling_size_MHz": 35.9, "highest_NQR_line_MHz": 7.69}, "As": {"Vzz_1e21_V_per_m2": -5.26, "asymmetry": 0.0, "Vzz_axis": "along c (towards a neighbouring O)", "isotope": "75As", "quadrupole_coupling_size_MHz": 39.5, "highest_NQR_line_MHz": 19.8}, "O1": {"Vzz_1e21_V_per_m2": 12.6, "asymmetry": 0.0, "isotope": "17O", "quadrupole_coupling_size_MHz": 7.83, "highest_NQR_line_MHz": 2.35}, "O2": {"Vzz_1e21_V_per_m2": 12.1, "asymmetry": 0.01, "isotope": "17O", "quadrupole_coupling_size_MHz": 7.46, "highest_NQR_line_MHz": 2.24}}}, "ground_state": {"method": "r²SCAN", "program": "dft", "energy_above_hull_meV_per_atom": 0, "magnetic_order": "none"}, "notes_on_the_results": {"notes": ["By Löwdin's projections, As's p orbital along the axis of Vzz holds 0.68 electrons, and the two across it 0.70 each on average. These counts move charge from anions to cations, so they compare only between sites with like neighbours, and to about 0.03 electron. In our tests an imbalance of under 0.2 electron followed the gradient poorly."]}, "run_times": {"this_property": ["r²SCAN single point with electric field gradients (14 atoms, 144 k-points): 34 s on 4 vCPUs (Intel Xeon).", "r²SCAN single point (14 atoms, 144 k-points): 74 s on 4 vCPUs (Intel Xeon).", "Together these used 7.2 vCPU-minutes."]}}